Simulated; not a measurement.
{"formula": "MoSe2", "space_group": "P6_3/mmc", "property": "a dopant's or impurity's charge states, levels and formation energy", "of": {"defect": "Fe on Mo's site"}, "series": ["Guests on Mo's site in MoSe2 (P6_3/mmc)", "Fe on Mo's site in different crystals"], "results": {"r²SCAN+rVV10": {"method": {"name": "r²SCAN+rVV10 supercell at one k-point, searched from several starting structures in PBEsol, corrected for its size, and set against HSE06's band edges, with the energies of the states that are stable or nearly so from a larger supercell of 114 atoms at four k-points", "program": "VASP 6.6.1 for the supercells and the alignment of the band edges, and our DFT code for the host's permittivities, gap in HSE06 and competing phases, with our own scripts for the search, the relaxations and the size correction", "known_error": "As it's run here, against 45 measured levels of 3d metals on a site (19 in Si or Ge), this method was 0.21 eV off on average, or 17% of the gap (101% at worst), and mostly too high, where guessing mid-gap is 24% off. Any that it didn't find in the gap (8) count as at its edge. That missed our pass mark, since it often mistook the change from one guest to another. As it's run here, 30 levels of 3d metals were 0.19 eV from measured ones on average, or 22% of their mean depth, and mostly too high. Any that it didn't find in the gap (1) count as at its edge. The tests of the method as it's run here weren't blind: the calculation, and our rules for which values count, were refined after results on those cases had been seen, though nothing was fitted to them. With earlier builds and no larger supercell, a blind test passed our mark on 28 levels of Ti to Cu, nearly all in tetrahedral semiconductors, whose depths were 0.18 eV from measured ones on average (21% of the mean depth), though both in gaps of over 3.5 eV were 0.8 eV too high. Formation energies were checked only for 8 interstitial 3d metals in Si, and were 0.43 eV (16%) from measured ones on average, and mostly too low.", "formation_energies": "They are VASP's, all raised by 0.02 eV, which is our DFT code's difference from it on single points at a charge of 0, each with its own elements. That is because VASP's PAW files here are lighter."}, "values": {"host_band_gap_in_HSE06_eV": 1.39, "stable_charges": [1, 0, -1, -2, -3], "transition_levels": [{"charges": "+1/0", "above_valence_band_eV": 0.34, "below_conduction_band_eV": 1.05}, {"charges": "0/-1", "above_valence_band_eV": 0.8, "below_conduction_band_eV": 0.59}, {"charges": "-1/-2", "above_valence_band_eV": 1.04, "below_conduction_band_eV": 0.35}, {"charges": "-2/-3", "above_valence_band_eV": 1.33, "below_conduction_band_eV": 0.06}], "formation_energy_with_fermi_level_at_valence_band_top_eV": {"+2": 1.42, "+1": 1.35, "0": 1.69, "-1": 2.49, "-2": 3.53, "-3": 4.86}, "formation_energy_with_fermi_level_in_mid_gap_eV": 1.69, "growth_for_these_energies": {"favours_the_defect": "most", "chemical_potentials_from_elements_at_0_K_eV": {"Fe": -0.64, "Mo": -1.89}, "in_equilibrium_with": ["solid FeSe₂ from the Materials Project"]}, "unpaired_electrons": {"+1": 1, "0": 2, "-1": 3, "-2": 4, "-3": 5}, "capture_of_a_carrier": {"check_of_the_relaxation_energy": {"method": "r²SCAN+rVV10 in VASP, on its own structures, corrected for each cell's size", "in_the_first_supercell_at_one_k_point_eV": 0.1, "in_114_atoms_with_four_k_points_eV": 0.19}, "doubt": "In r²SCAN+rVV10 a larger supercell with four k-points makes the relaxation energy 90% higher. Neither cell's value is known to be right. This capture's own is the first cell's, so it and the distance, Huang–Rhys factor, barrier and emission that go with it can't be trusted. The zero-phonon line doesn't depend on it.", "charge_before": -1, "captures": "hole", "zero_phonon_line_eV": 0.8, "relaxation_energy_eV": 0.1, "mean_phonon_energy_meV": 16, "huang_rhys_factor": null, "classical_barrier_to_nonradiative_capture_eV": null, "emission_peak_if_radiative_eV": null, "emission_width_at_300_K_eV": null}, "further_charges_may_be_stable": true}, "bader_charges": {"method": "Bader's partition of r²SCAN+rVV10's density in our DFT code, on VASP's structures and spins, in units of e. They are usually much smaller than formal charges.", "by_the_cell's_charge": {"+1": {"guest": 0.68, "atom_that_it_replaces": 1.07, "nearest_neighbours": [{"element": "Se", "count": 6, "mean_charge": -0.43, "in_the_perfect_crystal": -0.53}]}, "0": {"guest": 0.71, "atom_that_it_replaces": 1.07, "nearest_neighbours": [{"element": "Se", "count": 6, "mean_charge": -0.47, "in_the_perfect_crystal": -0.53}]}, "−1": {"guest": 0.83, "atom_that_it_replaces": 1.07, "nearest_neighbours": [{"element": "Se", "count": 6, "mean_charge": -0.55, "in_the_perfect_crystal": -0.53}]}, "−2": {"guest": 0.88, "atom_that_it_replaces": 1.07, "nearest_neighbours": [{"element": "Se", "count": 6, "mean_charge": -0.59, "in_the_perfect_crystal": -0.53}]}, "−3": {"guest": 0.96, "atom_that_it_replaces": 1.07, "nearest_neighbours": [{"element": "Se", "count": 6, "mean_charge": -0.65, "in_the_perfect_crystal": -0.53}]}}}, "second_code": {"method": "Our DFT code repeated the stable states in r²SCAN+rVV10 as single points on VASP's structures and spins, with its own PAW files and its own energies of the elements. It then searched each for a lower electronic state, with the spin free and the atoms held. The structures, the band edges, any change in a larger supercell and any hydrogen-like estimate are taken from the first calculation, so those aren't checked.", "levels_above_valence_band": {"(+1/0)": {"VASP_eV": 0.34, "dft_eV": 0.34, "difference_as_percent_of_the_gap": 0.1}, "(0/−1)": {"VASP_eV": 0.8, "dft_eV": 0.8, "difference_as_percent_of_the_gap": 0.2}, "(−1/−2)": {"VASP_eV": 1.04, "dft_eV": 1.05, "difference_as_percent_of_the_gap": 0.6}, "(−2/−3)": {"VASP_eV": 1.33, "dft_eV": 1.33, "difference_as_percent_of_the_gap": 0.1}}, "formation_energy_from_the_elements_in_mid_gap": {"VASP_eV": 2.92, "dft_eV": 2.94, "difference_as_percent": 0.7}, "search_by_charge": {"+1": "It found no state more than 0.05 eV lower.", "0": "It found no state more than 0.05 eV lower.", "−1": "It found no state more than 0.05 eV lower.", "−2": "It found no state more than 0.05 eV lower.", "−3": "It found no state more than 0.05 eV lower."}}}, "HSE06": {"method": {"name": "HSE06 supercell at one k-point, with the atoms relaxed from where r²SCAN+rVV10 left them after a search in PBEsol, and corrected for its size, with r²SCAN+rVV10's changes of energy in a larger supercell of 114 atoms at four k-points", "program": "Our DFT code, after the semilocal runs in VASP 6.6.1, with our own scripts for the search, the relaxations and the size correction", "known_error": "As it's run here, against 45 measured levels of 3d metals on a site (19 in Si or Ge), this method was 0.18 eV off on average, or 16% of the gap (101% at worst), where guessing mid-gap is 24% off. Any that it didn't find in the gap (7) count as at its edge. That missed our pass mark, since it often mistook the change from one guest to another. As it's run here, 30 levels of 3d metals were 0.18 eV from measured ones on average, or 21% of their mean depth. Any that it didn't find in the gap (5) count as at its edge. The tests of the method as it's run here weren't blind: the calculation, and our rules for which values count, were refined after results on those cases had been seen, though nothing was fitted to them."}, "values": {"host_band_gap_eV": 1.41, "stable_charges": [0, -1, -2, -3], "transition_levels": [{"charges": "0/-1", "above_valence_band_eV": 0.72, "below_conduction_band_eV": 0.7}, {"charges": "-1/-2", "above_valence_band_eV": 0.79, "below_conduction_band_eV": 0.63}, {"charges": "-2/-3", "above_valence_band_eV": 1.15, "below_conduction_band_eV": 0.26}], "capture_of_a_carrier": {"check_of_the_relaxation_energy": {"method": "r²SCAN+rVV10 in VASP, on its own structures, corrected for each cell's size", "in_the_first_supercell_at_one_k_point_eV": 0.1, "in_114_atoms_with_four_k_points_eV": 0.19}, "doubt": "In r²SCAN+rVV10 a larger supercell with four k-points makes the relaxation energy 90% higher. Neither cell's value is known to be right. This capture's own is the first cell's, so it and the distance, Huang–Rhys factor, barrier and emission that go with it can't be trusted. The zero-phonon line doesn't depend on it.", "charge_before": -1, "captures": "hole", "zero_phonon_line_eV": 0.72, "relaxation_energy_eV": 0.09, "mean_phonon_energy_meV": 18, "huang_rhys_factor": null, "classical_barrier_to_nonradiative_capture_eV": null, "emission_peak_if_radiative_eV": null, "emission_width_at_300_K_eV": null}}}, "DD-RSH-CAM": {"method": {"name": "DD-RSH-CAM supercell at one k-point, with the atoms relaxed from where r²SCAN+rVV10 left them after a search in PBEsol, and also from where the other hybrid did, and corrected for its size, with r²SCAN+rVV10's changes of energy in a larger supercell of 114 atoms at four k-points", "program": "Our DFT code, after the semilocal runs in VASP 6.6.1, with our own scripts for the search, the relaxations and the size correction", "known_error": "As it's run here, against 42 measured levels of 3d metals on a site (19 in Si or Ge), this method was 0.23 eV off on average, or 19% of the gap (89% at worst), where guessing mid-gap is 24% off. Any that it didn't find in the gap (7) count as at its edge. That missed our pass mark, since it often mistook the change from one guest to another. It gave no value for 3 more. As it's run here, 27 levels of 3d metals were 0.44 eV from measured ones on average, or 51% of their mean depth. We count that as a miss. Any that it didn't find in the gap (7) count as at its edge. It gave no value for 3 more, which may be the harder ones. The tests of the method as it's run here weren't blind: the calculation, and our rules for which values count, were refined after results on those cases had been seen, though nothing was fitted to them."}, "values": {"host_band_gap_eV": 1.38, "stable_charges": [0, -1, -2, -3], "transition_levels": [{"charges": "0/-1", "above_valence_band_eV": 0.58, "below_conduction_band_eV": 0.8}, {"charges": "-1/-2", "above_valence_band_eV": 0.85, "below_conduction_band_eV": 0.53}, {"charges": "-2/-3", "above_valence_band_eV": 1.1, "below_conduction_band_eV": 0.28}], "capture_of_a_carrier": {"check_of_the_relaxation_energy": {"method": "r²SCAN+rVV10 in VASP, on its own structures, corrected for each cell's size", "in_the_first_supercell_at_one_k_point_eV": 0.16, "in_114_atoms_with_four_k_points_eV": 0.04, "note": "If the defect's level is nearly degenerate, those four can hide a real Jahn–Teller distortion, and that cell's value may itself be too low."}, "doubt": "In r²SCAN+rVV10 a larger supercell with four k-points makes the relaxation energy 75% lower. If the defect's level is nearly degenerate, those four can hide a real Jahn–Teller distortion, and that cell's value may itself be too low. Neither cell's value is known to be right. This capture's own is the first cell's, so it and the distance, Huang–Rhys factor, barrier and emission that go with it can't be trusted. The zero-phonon line doesn't depend on it.", "charge_before": 0, "captures": "electron", "zero_phonon_line_eV": 0.8, "relaxation_energy_eV": 0.03, "mean_phonon_energy_meV": null, "huang_rhys_factor": null, "classical_barrier_to_nonradiative_capture_eV": null, "emission_peak_if_radiative_eV": null, "emission_width_at_300_K_eV": null}}}}, "agreement": "The functionals r²SCAN+rVV10, HSE06 and DD-RSH-CAM agree that this defect can turn negative (an acceptor level), but not on whether it can also turn positive (a donor level): in r²SCAN+rVV10 it is stable at a charge of +1, 0, −1, −2 and −3; in HSE06 and DD-RSH-CAM at 0, −1, −2 and −3. A level counts here however deep it is, and needn't dope the crystal. Further charges may be stable in r²SCAN+rVV10. Of the levels that can be compared, (−1/−2) differs most: r²SCAN+rVV10, HSE06 and DD-RSH-CAM put it 75%, 56% and 62% of the way up their gaps, and differ by 19% of the gap. These results aren't independent: the hybrids start from r²SCAN+rVV10's structures and spins, or from each other's, and try no other charge, and r²SCAN+rVV10 takes HSE06's band edges.", "formation_energy_from_the_elements_in_mid_gap": {"about": "The guest comes from its element at 0 K, and any atom that it replaces returns to its own, so no compound limits their chemical potentials. The Fermi level is in the middle of HSE06's gap, and each method has its own lowest charge there. The elements have r²SCAN's structures and magnetic orders in each method, but for weak moments and moves worth under 0.05 eV, and any change that r²SCAN found in a larger supercell is added in each. Unless it's noted otherwise, the r²SCAN and rev-vdW-DF2 values are VASP's, shifted by our DFT code's difference from it on single points in r²SCAN. The HSE06 value comes from the same code and supercells as its levels, with no dispersion forces. The rev-vdW-DF2 value comes from single points in VASP on r²SCAN's structures and spins, at each charge within 0.5 eV of the lowest in r²SCAN. HSE06's and rev-vdW-DF2's formation energies haven't been checked against measurements. HSE06's value rests on elemental Fe and Mo, and a hybrid is poorly suited to a magnetic metal.", "r²SCAN+rVV10": {"program": "VASP, shifted towards our DFT code", "charge": 0, "energy_eV": 2.94}, "HSE06": {"program": "our DFT code", "charge": 0, "energy_eV": 3.06, "by_charge_with_fermi_level_at_valence_band_top_eV": {"0": 3.06, "−1": 3.78, "−2": 4.56, "−3": 5.72}}, "rev-vdW-DF2": {"program": "VASP, shifted towards our DFT code", "charge": 0, "energy_eV": 2.46}, "agreement": {"on_the_sign": "they agree", "spread_eV": 0.6, "spread_as_percent_of_the_mean_size": 21}}, "explaining_quantities": {"about": "These are for the first supercell, and the charges that came out stable, except those whose energy is only an estimate. Each functional relaxes from the last one's structure, and stops once it's predicted to gain under 8 meV more (16 in r²SCAN, after its first step), so distances may be a few hundredths of an Å off its own minimum, or still the last one's. One k-point can split bonds that should be equal, by as much as 6% for a soft centre in a narrow gap, and so a splitting of that size doesn't show a real distortion. A guest's move off its site may be false too. Orbitals are Kohn–Sham ones at the supercell's one k-point, which misses the band edges, and count from that functional's own valence-band top with no correction for the cell's charge, so they aren't transition levels. The nearest atoms needn't all be bonded.", "host_band_edges_on_r²SCAN+rVV10's_structure_with_the_mean_potentials_aligned": {"r²SCAN+rVV10": {"valence_band_top_eV": 0.0, "conduction_band_bottom_eV": 0.98}, "HSE06": {"valence_band_top_eV": -0.24, "conduction_band_bottom_eV": 1.15}}, "host_static_permittivity_in_r²SCAN_principal_values": [6.8, 16.4, 16.4], "r²SCAN+rVV10": {"moments_and_shares": "within VASP's atomic spheres", "nearest_atoms_of_the_replaced_atom_Å": {"Se": [2.52, 2.52, 2.53, 2.53, 2.53, 2.53]}, "by_charge": {"+1": {"nearest_atoms_Å": {"Se": [2.4, 2.4, 2.43, 2.43, 2.43, 2.44]}, "guest_off_its_site_Å": 0.13, "largest_move_of_a_host_atom_Å": 0.15, "the_cell's_moment_μB": 1, "moment_on_the_guest_μB": 1.61, "highest_filled_orbital": {"eV": -0.26, "percent_on_the_guest": 4}, "lowest_empty_orbital": {"eV": 0.16, "percent_on_the_guest": 11}}, "0": {"no_atom_moved_in_this_functional": true, "nearest_atoms_Å": {"Se": [2.4, 2.4, 2.4, 2.4, 2.42, 2.42]}, "guest_off_its_site_Å": 0.13, "largest_move_of_a_host_atom_Å": 0.2, "the_cell's_moment_μB": 2, "moment_on_the_guest_μB": 1.77, "highest_filled_orbital": {"eV": 0.2, "percent_on_the_guest": 10}, "lowest_empty_orbital": {"eV": 0.55, "percent_on_the_guest": 14}}, "-1": {"nearest_atoms_Å": {"Se": [2.39, 2.4, 2.42, 2.45, 2.5, 2.7]}, "guest_off_its_site_Å": 0.14, "largest_move_of_a_host_atom_Å": 0.13, "the_cell's_moment_μB": 3, "moment_on_the_guest_μB": 2.61, "highest_filled_orbital": {"eV": 0.47, "percent_on_the_guest": 10}, "lowest_empty_orbital": {"eV": 0.82, "percent_on_the_guest": 12}}, "-2": {"no_atom_moved_in_this_functional": true, "nearest_atoms_Å": {"Se": [2.39, 2.39, 2.49, 2.49, 2.53, 2.53]}, "guest_off_its_site_Å": 0.05, "largest_move_of_a_host_atom_Å": 0.1, "the_cell's_moment_μB": 4, "moment_on_the_guest_μB": 2.84, "highest_filled_orbital": {"eV": 0.81, "percent_on_the_guest": 7}, "lowest_empty_orbital": {"eV": 1.09, "percent_on_the_guest": 21}}, "-3": {"nearest_atoms_Å": {"Se": [2.48, 2.48, 2.51, 2.53, 2.53, 2.55]}, "guest_off_its_site_Å": 0.03, "largest_move_of_a_host_atom_Å": 0.06, "the_cell's_moment_μB": 5, "moment_on_the_guest_μB": 3.33, "highest_filled_orbital": {"eV": 0.93, "percent_on_the_guest": 15}, "lowest_empty_orbital": {"eV": 1.2, "percent_on_the_guest": 0}}}}, "HSE06": {"moments_and_shares": "Hirshfeld's and Voronoi's, in our DFT code", "nearest_atoms_of_the_replaced_atom_Å": {"Se": [2.51, 2.51, 2.51, 2.51, 2.52, 2.52]}, "by_charge": {"0": {"nearest_atoms_Å": {"Se": [2.45, 2.45, 2.51, 2.51, 2.53, 2.53]}, "guest_off_its_site_Å": 0.07, "largest_move_of_a_host_atom_Å": 0.11, "the_cell's_moment_μB": 2, "moment_on_the_guest_μB": 3.21, "highest_filled_orbital": {"eV": -0.06, "percent_on_the_guest": 3}, "lowest_empty_orbital": {"eV": 0.73, "percent_on_the_guest": 13}}, "-1": {"nearest_atoms_Å": {"Se": [2.42, 2.42, 2.47, 2.48, 2.57, 2.6]}, "guest_off_its_site_Å": 0.09, "largest_move_of_a_host_atom_Å": 0.13, "the_cell's_moment_μB": 3, "moment_on_the_guest_μB": 3.18, "highest_filled_orbital": {"eV": 0.41, "percent_on_the_guest": 4}, "lowest_empty_orbital": {"eV": 1.07, "percent_on_the_guest": 15}}, "-2": {"nearest_atoms_Å": {"Se": [2.5, 2.5, 2.54, 2.54, 2.55, 2.55]}, "guest_off_its_site_Å": 0.01, "largest_move_of_a_host_atom_Å": 0.08, "the_cell's_moment_μB": 4, "moment_on_the_guest_μB": 3.57, "highest_filled_orbital": {"eV": 0.67, "percent_on_the_guest": 4}, "lowest_empty_orbital": {"eV": 1.45, "percent_on_the_guest": 3}}, "-3": {"nearest_atoms_Å": {"Se": [2.49, 2.49, 2.52, 2.53, 2.53, 2.54]}, "guest_off_its_site_Å": 0.01, "largest_move_of_a_host_atom_Å": 0.06, "the_cell's_moment_μB": 5, "moment_on_the_guest_μB": 3.6, "highest_filled_orbital": {"eV": 1.08, "percent_on_the_guest": 3}, "lowest_empty_orbital": {"eV": 1.52, "percent_on_the_guest": 0}}}}, "DD-RSH-CAM": {"moments_and_shares": "Hirshfeld's and Voronoi's, in our DFT code", "nearest_atoms_of_the_replaced_atom_Å": {"Se": [2.51, 2.51, 2.52, 2.52, 2.52, 2.52]}, "by_charge": {"0": {"nearest_atoms_Å": {"Se": [2.55, 2.55, 2.56, 2.56, 2.56, 2.56]}, "guest_off_its_site_Å": 0.03, "largest_move_of_a_host_atom_Å": 0.07, "the_cell's_moment_μB": 2, "moment_on_the_guest_μB": 3.87, "highest_filled_orbital": {"eV": -0.16, "percent_on_the_guest": 6}, "lowest_empty_orbital": {"eV": 0.66, "percent_on_the_guest": 3}}, "-1": {"nearest_atoms_Å": {"Se": [2.54, 2.54, 2.55, 2.56, 2.57, 2.57]}, "guest_off_its_site_Å": 0.05, "largest_move_of_a_host_atom_Å": 0.14, "the_cell's_moment_μB": 3, "moment_on_the_guest_μB": 3.9, "highest_filled_orbital": {"eV": 0.23, "percent_on_the_guest": 3}, "lowest_empty_orbital": {"eV": 1.11, "percent_on_the_guest": 3}}, "-2": {"nearest_atoms_Å": {"Se": [2.51, 2.51, 2.55, 2.55, 2.57, 2.57]}, "guest_off_its_site_Å": 0.01, "largest_move_of_a_host_atom_Å": 0.09, "the_cell's_moment_μB": 4, "moment_on_the_guest_μB": 3.91, "highest_filled_orbital": {"eV": 0.6, "percent_on_the_guest": 2}, "lowest_empty_orbital": {"eV": 1.39, "percent_on_the_guest": 2}}, "-3": {"nearest_atoms_Å": {"Se": [2.5, 2.5, 2.53, 2.54, 2.54, 2.55]}, "guest_off_its_site_Å": 0.01, "largest_move_of_a_host_atom_Å": 0.07, "the_cell's_moment_μB": 5, "moment_on_the_guest_μB": 3.92, "highest_filled_orbital": {"eV": 0.99, "percent_on_the_guest": 2}, "lowest_empty_orbital": {"eV": 1.52, "percent_on_the_guest": 0}}}}}, "structure": {"host": {"relaxed_in": "r²SCAN+rVV10", "relaxed_by": "our DFT code", "cell": {"a": 3.305, "c": 13.093}, "sites": [["Mo", "2c", "1/3", "2/3", 0.25], ["Se", "4f", "1/3", "2/3", 0.6234]], "starting_structure": "a calculated one from the Materials Project"}, "defect_in_r²SCAN+rVV10": {"supercell_vectors_Å": [[9.916, 0.0, 0.0], [4.958, 8.588, 0.0], [0.0, 0.0, 13.093]], "the_16_nearest_atoms_from_the_guest_by_charge_Å": {"+1": [["Se", -0.01, 1.78, 1.61], ["Se", -0.01, 1.78, -1.61], ["Se", -1.54, -1.04, 1.56], ["Se", -1.54, -1.04, -1.56], ["Se", 1.54, -1.05, -1.56], ["Se", 1.54, -1.05, 1.56], ["Mo", 1.65, 2.77, 0.0], ["Mo", -1.66, 2.78, 0.0], ["Mo", 3.31, -0.13, 0.0], ["Mo", -3.32, -0.12, 0.0], ["Mo", -1.63, -3.05, 0.0], ["Mo", 1.63, -3.07, 0.0], ["Se", 3.29, 1.77, 1.66], ["Se", 3.29, 1.77, -1.66], ["Se", -3.29, 1.78, 1.66], ["Se", -3.29, 1.78, -1.66]], "0": [["Se", 1.5, -1.01, 1.59], ["Se", 1.5, -1.01, -1.59], ["Se", -0.12, 1.8, -1.59], ["Se", -0.12, 1.8, 1.59], ["Se", -1.62, -0.94, 1.54], ["Se", -1.62, -0.94, -1.54], ["Mo", 1.53, 2.83, 0.0], ["Mo", 3.22, -0.09, 0.0], ["Mo", -1.82, 2.83, 0.0], ["Mo", 1.55, -2.99, 0.0], ["Mo", -3.45, -0.03, 0.0], ["Mo", -1.75, -2.98, 0.0], ["Se", 3.18, 1.83, 1.65], ["Se", 3.18, 1.83, -1.65], ["Se", -3.43, 1.86, 1.67], ["Se", -3.43, 1.86, -1.67]], "-1": [["Se", -1.64, -0.74, -1.57], ["Se", -1.61, -0.72, 1.63], ["Se", 1.65, -0.77, -1.58], ["Se", 1.64, -0.75, 1.66], ["Se", -0.02, 2.0, -1.5], ["Se", -0.02, 2.09, 1.7], ["Mo", 1.7, -2.68, 0.03], ["Mo", -1.7, -2.69, 0.04], ["Mo", 3.34, 0.21, 0.05], ["Mo", -3.36, 0.23, 0.05], ["Mo", 1.66, 3.09, 0.07], ["Mo", -1.7, 3.08, 0.07], ["Se", 0.0, -3.6, -1.6], ["Se", 0.0, -3.59, 1.68], ["Se", 3.29, 2.11, -1.6], ["Se", -3.32, 2.13, -1.61]], "-2": [["Se", -1.56, -0.88, 1.58], ["Se", -1.56, -0.88, -1.59], ["Se", 1.67, -0.91, 1.6], ["Se", 1.67, -0.91, -1.61], ["Se", 0.03, 1.94, 1.62], ["Se", 0.03, 1.94, -1.62], ["Mo", -1.63, -2.87, 0.0], ["Mo", -3.32, 0.05, 0.0], ["Mo", 1.72, -2.86, 0.0], ["Mo", -1.63, 2.95, 0.0], ["Mo", 3.39, 0.02, 0.0], ["Mo", 1.69, 2.96, 0.0], ["Se", 0.05, -3.78, 1.65], ["Se", 0.05, -3.78, -1.65], ["Se", -3.26, 1.96, 1.65], ["Se", -3.26, 1.96, -1.65]], "-3": [["Se", -1.62, -0.92, -1.63], ["Se", -1.62, -0.92, 1.63], ["Se", 1.67, -0.93, -1.63], ["Se", 1.68, -0.94, 1.64], ["Se", 0.01, 1.93, 1.63], ["Se", 0.02, 1.94, -1.64], ["Mo", -1.66, -2.88, 0.0], ["Mo", 1.7, -2.87, 0.0], ["Mo", -3.34, 0.02, 0.0], ["Mo", -1.64, 2.93, 0.0], ["Mo", 3.37, 0.0, 0.0], ["Mo", 1.67, 2.94, 0.0], ["Se", 0.02, -3.79, -1.65], ["Se", 0.02, -3.79, 1.65], ["Se", -3.28, 1.94, 1.64], ["Se", -3.28, 1.94, -1.65]]}}}, "notes": {"on all the methods": ["Charges from +2 to −4 were calculated, in a supercell of 54 atoms whose images lie 9.9 Å apart. There, at one mean-value k-point, away from Γ, VASP relaxed 82 defect structures with PBEsol, and then, with r²SCAN+rVV10, the best at each charge that the defect held. A relaxation stops, often at its first step in the second functional, once it is predicted to gain under 4 meV more in the first or 8 meV in the second (16 after its first step), and that gain is counted. One that runs out of steps may have up to 50 meV left. The size correction (after Kumagai and Oba) uses a static permittivity of 6.8 to 16.4 by axis. That correction takes the crystal as uniform, and served for the search's comparisons of sites, structures and spins in PBEsol and r²SCAN+rVV10, and for relaxation energies. For the formation energies and levels it was then replaced, in each functional and supercell, by a like correction for a Gaussian charge in a stack of dielectric slabs, one for each layer, with 0.6 Å of vacuum between them and the same overall permittivities. That includes a dipole across the nearest gap between layers, whose size was matched to the far atoms' potentials. None of the tests against measurements used the slabs. Of the structures in PBEsol, 32 began from random distortions, at charges of +2, +1, 0, −1, −2 and −3. Where PBEsol left other forms near the best there, the lowest few were relaxed in r²SCAN+rVV10 too. Last, two in PBEsol began from the best structure of a nearby charge. That stage, with its finds carried to nearby charges, lowered the first supercell's own state by 0.07 eV at −1. Since the first supercell's size can decide between close structures, one more of them, at a charge of −1, was relaxed in r²SCAN+rVV10 in a larger one too. No clearly lower state came of that.", "Only the nearest neighbours are listed, so longer bonds may be left out.", "Every value leaves out spin–orbit coupling, which in r²SCAN+rVV10 hardly changes the host's gap.", "The host was relaxed with its symmetry kept. On a coarser k-mesh that both codes took, VASP's gap with the supercell's PAW files differs from our DFT code's in HSE06 by −0.001 eV (−0.1%), and in DD-RSH-CAM by +0.014 eV (+1.0%).", "DD-RSH-CAM's share of exact exchange comes from the electronic permittivity in r²SCAN, and wasn't made self-consistent. Fitted to the screening in the random-phase approximation on r²SCAN's bands, its inverse range is 1.35 Å⁻¹.", "The search can still miss a lower structure. In 91 settled defects of a random sample, twelve further random starting structures at each charge that they held lowered the least energy at some Fermi level by over 0.1 eV in 11, in r²SCAN's first supercell. The median of those falls was 0.4 eV (17% of the gap), and the largest 1.9 eV. Counting unstable charges too, 27 of 424 states fell by over 0.1 eV. This record's values include no such further random structures.", "At a charge of −1, the stage with random starts replaced the search's earlier state, for a gain of under 0.5 eV. That earlier state may not have gone on to any larger supercell or hybrid, where it could be the lower. ", "To scale any error here, 0.1 eV is 7.2% of this crystal's gap in HSE06. The tests and other runs of ours that the methods' notes cite mostly used earlier builds of the programs."], "on r²SCAN+rVV10": ["At a charge of −4, HSE06's search found another spin lower, by up to 1.90 eV. That may not have been run or counted in r²SCAN, so its energy there may be too high, and a level wrong or missing.", "Aligned by the mean electrostatic potential, HSE06's valence-band top lies 0.24 eV below r²SCAN+rVV10's, and its conduction-band bottom 0.18 eV above r²SCAN+rVV10's, whose gap is 0.98 eV with the supercell's settings. Unless it is said below, a deep level stays put while those edges move, so its depth changes by that edge's shift.", "With r²SCAN+rVV10, VASP also relaxed the states that are stable or nearly so in a larger supercell, of 114 atoms whose images lie 14.4 Å apart, and corrected them likewise. That changed their energies by +0.07 eV at +2, +0.13 eV at +1, +0.07 eV at 0, +0.13 eV at −1, +0.06 eV at −2 and −0.14 eV at −3. In that cell they and the perfect crystal were last relaxed with four k-points in place of one, which by itself changed their energies by up to 0.02 eV. The results include those changes, while the structures and the relaxation that follows a capture are the first cell's. Any other charge takes the change of the nearest one that was repeated. Counting from the valence-band top, the first cell alone gave (+1/0) at 0.39 eV; (0/−1) at 0.74 eV; (−1/−2) at 1.12 eV. A still larger cell might move (−2/−3) by up to as much again, either way.", "At a charge of −2, with four unpaired electrons and 70% of the atoms' spin on one Fe, it has 6 Se at 2.39 to 2.53 Å, where Mo had 6 Se at 2.53 Å. At a charge of −3, with five unpaired electrons and 71% of the atoms' spin on one Fe, it has 6 Se at 2.48 to 2.55 Å, where Mo had 6 Se at 2.53 Å. At a charge of −1, with three unpaired electrons and 68% of the atoms' spin on one Fe, it has 6 Se at 2.39 to 2.70 Å, where Mo had 6 Se at 2.53 Å. At a charge of 0, with two unpaired electrons and 54% of the atoms' spin on one Fe, it has 6 Se at 2.41 Å, where Mo had 6 Se at 2.53 Å. At a charge of +1, with one unpaired electron and 52% of the atoms' spin on one Fe, it has 6 Se at 2.40 to 2.44 Å, where Mo had 6 Se at 2.53 Å.", "At a charge of −1 the defect can capture a hole from the valence-band top, which frees 0.80 eV. The atoms then move, by 4.0 amu^½ Å in mass-weighted distance, and give 0.10 eV to phonons. By the forces that set off that motion, the phonons' mean energy is 16 meV. Any error in HSE06's gap passes into these energies. This isn't the light of a transition within Fe's own d or f shells, which wasn't calculated. In our tests of an earlier version of this method in GaN, emission peaks were 0.15 to 0.9 eV too low, or 4 to 26% of its gap. In r²SCAN+rVV10 a larger supercell with four k-points makes the relaxation energy 90% higher. Neither cell's value is known to be right. This capture's own is the first cell's, so it and the distance, Huang–Rhys factor, barrier and emission that go with it can't be trusted. The zero-phonon line doesn't depend on it.", "Each layer's mean position in its plane was held, since in a supercell one defect can make whole layers slide, as it couldn't in a large crystal. Where Fe has a partly filled d or f shell, its levels are less sure, since r²SCAN misplaces such a shell. That near the conduction-band bottom, and at so high a charge, (−2/−3) may not lie in the gap at all, given the error of the correction for the cell's size.", "No formation energy is given at a charge of −4, where the spin that lay lowest in PBEsol had some of its charge in a band, so that the one that was kept may be an excited state.", "The level (−2/−3) lies inside r²SCAN's own conduction band, and would leave the gap if it moved with that edge to HSE06's.", "The chemical potentials rest on energies at 0 K in r²SCAN+rVV10, by our DFT code, of the elements, the host and any competing phases, each relaxed within its symmetry and searched for lower magnetic states in small cells. Those phases were picked from lists of known and predicted crystals by earlier calculations and learned potentials' estimates, so one may have been missed. Unmeasured cells that seem to be only the host with a little of the guest weren't counted.", "The formation energy depends only on the difference between the two chemical potentials, and other pairs may give the same."], "on HSE06": ["Our DFT code then relaxed the perfect cell and ten of the defect's structures in HSE06, on the same lattice but without dispersion forces. The perfect cell's atoms moved by up to 0.02 Å, which gained 0.16 eV, and the defect's structures were given the same moves beforehand. The valence-band top and the gap of 1.41 eV are HSE06's by our DFT code for the crystal's own cell, whose atoms were relaxed likewise, but on a k-mesh and with its symmetry kept. That widened the gap by 0.02 eV.", "At each structure's end our DFT code searched for a lower electronic state, with the net spin free. The atoms were held in that search, so it can miss a state that is lower only once they have moved. At a charge of +2 the state that counts is that search's, with opposed moments and no net spin, and lies 0.63 eV below the state with no net spin from which the search began, which is part of its gain on relaxing. At a charge of 0 the state that counts is that search's, with two unpaired electrons, and lies 0.22 eV below the state with two unpaired electrons from which the search began, which is part of its gain on relaxing. At a charge of −2 the state that counts is that search's, with four unpaired electrons, and lies 0.20 eV below the state with four unpaired electrons from which the search began, which is part of its gain on relaxing. At a charge of −4 the state that counts is that search's, with four unpaired electrons, and lies 1.90 eV below the state with no net spin from which the search began, which is part of its gain on relaxing.", "With r²SCAN+rVV10, VASP also relaxed the states that are stable or nearly so in a larger supercell, of 114 atoms whose images lie 14.4 Å apart, and corrected them likewise. That changed their energies by +0.07 eV at +2, +0.13 eV at +1, +0.07 eV at 0, +0.13 eV at −1, +0.06 eV at −2 and −0.14 eV at −3. In that cell they and the perfect crystal were last relaxed with four k-points in place of one, which by itself changed their energies by up to 0.02 eV. HSE06 wasn't run in that cell, and its energies at those charges are given the same changes. A still larger cell might move a level by up to as much again, either way. Any other charge takes the change of the nearest one that was repeated.", "As the Fermi level rises through the gap, the defect's charge goes from 0 to −1, then −2, then −3. (0/−1) lies 0.72 eV above the valence-band top and 0.70 eV below the conduction-band bottom. (−1/−2) lies 0.79 eV above the valence-band top and 0.63 eV below the conduction-band bottom. (−2/−3) lies 1.15 eV above the valence-band top and 0.26 eV below the conduction-band bottom. No positive state was found to be stable in the gap (though the crossing (+1/0) lies only 0.01 eV inside the valence band).", "Counting from the valence-band top, the study from r²SCAN+rVV10's energies, in HSE06's gap of 1.39 eV on r²SCAN's structure, has (+1/0) at 0.34 eV; (0/−1) at 0.80 eV; (−1/−2) at 1.04 eV; (−2/−3) at 1.33 eV.", "At a charge of −2, with four unpaired electrons and 61% of the atoms' spin on one Fe, it has 6 Se at 2.50 to 2.55 Å, where Mo had 6 Se at 2.51 Å. At a charge of −1, with three unpaired electrons and 63% of the atoms' spin on one Fe, it has 6 Se at 2.42 to 2.60 Å, where Mo had 6 Se at 2.51 Å. At a charge of −3, with five unpaired electrons and 69% of the atoms' spin on one Fe, it has 6 Se at 2.49 to 2.54 Å, where Mo had 6 Se at 2.51 Å. At a charge of 0, with two unpaired electrons and 59% of the atoms' spin on one Fe, it has 6 Se at 2.45 to 2.53 Å, where Mo had 6 Se at 2.51 Å.", "The defect's own relaxation in HSE06 gained 0.63 eV at +2, 0.07 eV at +1, 0.29 eV at 0, 0.09 eV at −1, 0.23 eV at −2, 0.03 eV at −3 and 2.48 eV at −4.", "At a charge of −1 the defect can capture a hole from the valence-band top, which frees 0.72 eV. The atoms then move, by 3.1 amu^½ Å in mass-weighted distance, and give 0.09 eV to phonons. By the forces that set off that motion, the phonons' mean energy is 18 meV. Any error in HSE06's gap passes into these energies. This isn't the light of a transition within Fe's own d or f shells, which wasn't calculated. This hybrid's light, as it's calculated here, wasn't checked against measurement. In r²SCAN+rVV10 a larger supercell with four k-points makes the relaxation energy 90% higher. Neither cell's value is known to be right. This capture's own is the first cell's, so it and the distance, Huang–Rhys factor, barrier and emission that go with it can't be trusted. The zero-phonon line doesn't depend on it.", "Each layer's mean position in its plane was held, since in a supercell one defect can make whole layers slide, as it couldn't in a large crystal. Where Fe has a partly filled d or f shell, its levels are less sure, since its starting structures and spins come from semilocal functionals, and a hybrid too can misplace such a shell. That near the conduction-band bottom, and at so high a charge, (−2/−3) may not lie in the gap at all, given the error of the correction for the cell's size.", "The charge −1 is stable by only 0.04 eV, which is within this method's error, so it may not be stable at all."], "on DD-RSH-CAM": ["Our DFT code then relaxed the perfect cell and twelve of the defect's structures in DD-RSH-CAM, on the same lattice but without dispersion forces. The perfect cell's atoms moved by up to 0.02 Å, which gained 0.14 eV, and the defect's structures were given the same moves beforehand. The valence-band top and the gap of 1.38 eV are DD-RSH-CAM's by our DFT code for the crystal's own cell, whose atoms were relaxed likewise, but on a k-mesh and with its symmetry kept. That widened the gap by 0.02 eV. DD-RSH-CAM's share of exact exchange falls from 100% at short range to 8% at long range, which is the inverse of the crystal's electronic permittivity, and is half way between at 0.4 Å. Where a band edge is made of d levels whose shell isn't full, DD-RSH-CAM's gap can be far too wide: by 1 to 3 eV in the monoxides from MnO to NiO (Liu et al., 2020, J. Phys.: Condens. Matter 32, 015502). In our tests it is 0.7 eV too wide in TiO₂, whose shell is empty, and in LiCoO₂, whose cobalt has no moment, it is 6.5 eV where HSE06 gives 4.2.", "At each structure's end our DFT code searched for a lower electronic state, with the net spin free. The atoms were held in that search, so it can miss a state that is lower only once they have moved. At a charge of +2 it found a state 2.42 eV lower, with a net moment of 2.0 μB, which isn't counted, since a carrier is in a band or a wide orbital there, which gains too much by exchange with itself in so small a cell. At a charge of 0 the state that counts is that search's, with two unpaired electrons, and lies 0.22 eV below the state with two unpaired electrons from which the search began, which is part of its gain on relaxing. At a charge of −4 the state that counts is that search's, with six unpaired electrons, and lies 3.75 eV below the state with no net spin from which the search began, which is part of its gain on relaxing.", "At a charge of +2 the defect was also relaxed from the structure and spin that it has in HSE06, which gave no clearly lower state that it holds tightly. At a charge of −4 the defect was also relaxed from the structure and spin that it has in HSE06, which gave no clearly lower state that it holds tightly.", "With r²SCAN+rVV10, VASP also relaxed the states that are stable or nearly so in a larger supercell, of 114 atoms whose images lie 14.4 Å apart, and corrected them likewise. That changed their energies by +0.07 eV at +2, +0.13 eV at +1, +0.07 eV at 0, +0.13 eV at −1, +0.06 eV at −2 and −0.14 eV at −3. In that cell they and the perfect crystal were last relaxed with four k-points in place of one, which by itself changed their energies by up to 0.02 eV. DD-RSH-CAM wasn't run in that cell, and its energies at those charges are given the same changes. A still larger cell might move a level by up to as much again, either way. Any other charge takes the change of the nearest one that was repeated.", "As the Fermi level rises through the gap, the defect's charge goes from 0 to −1, then −2, then −3. (0/−1) lies 0.58 eV above the valence-band top and 0.80 eV below the conduction-band bottom. (−1/−2) lies 0.85 eV above the valence-band top and 0.53 eV below the conduction-band bottom. (−2/−3) lies 1.10 eV above the valence-band top and 0.28 eV below the conduction-band bottom. No positive state was found to be stable in the gap (though the crossing (+1/0) lies only 0.09 eV inside the valence band).", "Counting from the valence-band top, the study from r²SCAN+rVV10's energies, in HSE06's gap of 1.4 eV, has (+1/0) at 0.34 eV; (0/−1) at 0.80 eV; (−1/−2) at 1.04 eV; (−2/−3) at 1.33 eV. That puts (+1/0) 1.05 eV, (0/−1) 0.59 eV, (−1/−2) 0.35 eV and (−2/−3) 0.06 eV below HSE06's conduction-band bottom.", "At a charge of −2, with four unpaired electrons and 63% of the atoms' spin on one Fe, it has 6 Se at 2.51 to 2.57 Å, where Mo had 6 Se at 2.51 Å. At a charge of −1, with three unpaired electrons and 61% of the atoms' spin on one Fe, it has 6 Se at 2.54 to 2.57 Å, where Mo had 6 Se at 2.51 Å. At a charge of −3, with five unpaired electrons and 66% of the atoms' spin on one Fe, it has 6 Se at 2.50 to 2.55 Å, where Mo had 6 Se at 2.51 Å. At a charge of 0, with two unpaired electrons and 56% of the atoms' spin on one Fe, it has 6 Se at 2.55 Å, where Mo had 6 Se at 2.51 Å.", "The defect's own relaxation in DD-RSH-CAM gained 0.04 eV at +2, 0.59 eV at +1, 0.85 eV at 0, 0.50 eV at −1, 0.33 eV at −2, 0.06 eV at −3 and 4.05 eV at −4.", "At a charge of 0 the defect can capture an electron from the conduction-band bottom, which frees 0.80 eV. The atoms then move, by 2.7 amu^½ Å in mass-weighted distance, and give 0.03 eV to phonons. They relax too little within the cell for the phonons' energy to be told from noise. Any error in DD-RSH-CAM's gap passes into these energies. This isn't the light of a transition within Fe's own d or f shells, which wasn't calculated. This hybrid's light, as it's calculated here, wasn't checked against measurement. In r²SCAN+rVV10 a larger supercell with four k-points makes the relaxation energy 75% lower. If the defect's level is nearly degenerate, those four can hide a real Jahn–Teller distortion, and that cell's value may itself be too low. Neither cell's value is known to be right. This capture's own is the first cell's, so it and the distance, Huang–Rhys factor, barrier and emission that go with it can't be trusted. The zero-phonon line doesn't depend on it.", "Each layer's mean position in its plane was held, since in a supercell one defect can make whole layers slide, as it couldn't in a large crystal. Where Fe has a partly filled d or f shell, its levels are less sure, since its starting structures and spins come from semilocal functionals, and a hybrid too can misplace such a shell. That near the conduction-band bottom, and at so high a charge, (−2/−3) may not lie in the gap at all, given the error of the correction for the cell's size."]}, "run_times": ["HSE06 single point, with a search for lower states, in our DFT code, 2 runs (54 atoms): 476 to 864 s each on 8 vCPUs (AMD EPYC).", "HSE06 relaxation, with a search for lower states, in our DFT code, 12 runs (54 atoms): 278 to 11,871 s each on 8 vCPUs (AMD EPYC, Intel Xeon).", "HSE06 band edges of the host in our DFT code, 2 runs (6 atoms): 14 to 16 s each on 16 vCPUs (AMD EPYC, Intel Xeon).", "HSE06 relaxation of the host's own cell in our DFT code (6 atoms): 10 s on 8 vCPUs (AMD EPYC).", "DD-RSH-CAM single point, with a search for lower states, in our DFT code, 2 runs (54 atoms): 1,827 to 2,209 s each on 8 vCPUs (Intel Xeon).", "DD-RSH-CAM relaxation, with a search for lower states, in our DFT code, 13 runs (54 atoms): 392 to 15,769 s each on 8 vCPUs (AMD EPYC, Intel Xeon).", "DD-RSH-CAM band edges of the host in our DFT code, 2 runs (6 atoms): 22 to 23 s each on 16 vCPUs (AMD EPYC, Intel Xeon).", "DD-RSH-CAM relaxation of the host's own cell in our DFT code (6 atoms): 13 s on 8 vCPUs (AMD EPYC).", "DD-RSH-CAM relaxation, with a search for lower states, in our DFT code (54 atoms): 66 s on one H100.", "HSE06 single point of a reference in our DFT code, 2 runs (1 atoms): 22 to 43 s each on 8 vCPUs (AMD EPYC).", "r²SCAN+rVV10 single point, with a search for lower states, in our DFT code, 6 runs (54 atoms): 110 to 529 s each on 8 vCPUs (AMD EPYC, Intel Xeon).", "r²SCAN+rVV10 single point of a reference in our DFT code, 2 runs (1 atoms): 4 to 8 s each on 8 vCPUs (AMD EPYC)."]}